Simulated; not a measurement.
{"formula": "La4Co2Pd", "space_group": "I-42d", "property": "electric field gradients and quadrupole couplings", "method": {"name": "r²SCAN", "program": "our DFT code", "known_error": "In our tests on 74 crystals, 83 quadrupole couplings of various elements lay typically 10% from the measured ones, and within 25% four times in five, though small ones can be far off."}, "notes": ["The gradients are for atoms at rest. Vzz is the tensor's principal value of largest size. A coupling is the size of eQVzz/h, for the isotope's tabulated quadrupole moment Q (Stone, IAEA, INDC(NDS)-0833, 2021).", "The gradient at Pd is what is left of large parts that cancel. In our repeats of gradients over 0.3 × 10²¹ V/m² that passed our other checks, our DFT code's and VASP's sizes differed by over a quarter at 3 of 36 sites of Pd and 12 of 55 of Pt.", "The remaining notes are on the crystal's structure and ground state.", "r²SCAN puts the magnetic metals Cr, Fe and Co too low in energy beside many of their compounds, so one that has been made can seem unstable, most of all where that element is among its competing phases."], "caution": "Some of these results are doubtful; see the notes after them.", "structure": {"cell": {"a": 9.128, "c": 8.424}, "sites": [["La", "16e", 0.0566, 0.1936, 0.3363], ["Co", "8d", 0.3708, 0.25, 0.125], ["Pd", "4a", 0, 0, 0]], "relaxed_in": "r²SCAN", "starting_structure": "a calculated one from the Alexandria database"}, "values": {"sites": {"La": {"Vzz_1e21_V_per_m2": -7.72, "asymmetry": 0.88, "isotope": "139La", "quadrupole_coupling_size_MHz": 38.4, "highest_NQR_line_MHz": 7.56}, "Co": {"Vzz_1e21_V_per_m2": -8.33, "asymmetry": 0.91, "Vzz_axis": "at right angles to c", "isotope": "59Co", "quadrupole_coupling_size_MHz": 84.6, "highest_NQR_line_MHz": 16.5}, "Pd": {"Vzz_1e21_V_per_m2": -9.69, "asymmetry": 0.0, "isotope": "105Pd", "quadrupole_coupling_size_MHz": 155, "highest_NQR_line_MHz": 46.4}}}, "ground_state": {"method": "r²SCAN", "program": "our DFT code", "energy_above_hull_meV_per_atom": 117, "magnetic_order": "none"}, "notes_on_the_results": {"notes": ["By Löwdin's projections, Co's d orbitals hold 8.03 electrons, and dxy + dx²−y² − (dxz + dyz)/2 − dz² is −0.02, with z along the axis of Vzz. These counts move charge from anions to cations, so they compare only between sites with like neighbours, and to about 0.03 electron. A positive imbalance makes Vzz more positive, but uneven p orbitals, which aren't counted, often outweigh it.", "At La and Pd, a coarser mesh of k-points may change the gradient by up to a quarter, or by 0.04 × 10²¹ V/m² where it is small.", "Where the asymmetry is near 1, Vzz's sign and axis say little."]}, "run_times": {"this_property": ["Our DFT code, r²SCAN single point with electric field gradients (14 atoms, 500 k-points): 23 s on 16 vCPUs (AMD EPYC).", "Our DFT code, r²SCAN single point with electric field gradients (14 atoms, 256 k-points): 46 s on 4 vCPUs (AMD EPYC).", "Our DFT code, r²SCAN single point (14 atoms, 256 k-points): 76 s on 4 vCPUs (AMD EPYC).", "Together these used 14 vCPU-minutes."]}}